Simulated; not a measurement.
{"formula": "LaCoPN", "space_group": "P4/nmm", "property": "electric field gradients and quadrupole couplings", "method": {"name": "r²SCAN", "program": "dft", "known_error": "In our tests on 74 crystals, none a known magnet or with a U, 83 quadrupole couplings lay typically 10% from the measured ones, but small ones can be far off, and in four salts with nearly degenerate d orbitals Fe's Mössbauer splittings were mostly 1.6 to 3 times too large."}, "notes": ["The gradients are for atoms at rest. Vzz is the tensor's principal value of largest size. A coupling is the size of eQVzz/h, for the isotope's tabulated quadrupole moment Q (Stone, IAEA, INDC(NDS)-0833, 2021).", "The gradients are those of the magnetic state, whose order, uneven filling of the orbitals or slight distortion can give a site a gradient or an asymmetry that the structure's symmetry forbids. Where it makes a site's atoms differ, the largest is given. An NQR line leaves out the hyperfine field of that order, which would split it.", "The remaining notes are on the crystal's structure and ground state.", "r²SCAN can give a metal moments that are too large, or that the real one lacks, and can choose the wrong order."], "caution": "Some of these results are doubtful; see the notes after them.", "structure": {"origin_choice": 2, "cell": {"a": 3.798, "c": 8.029}, "sites": [["La", "2c", 0.25, 0.25, 0.3295], ["Co", "2a", 0.75, 0.25, 0], ["P", "2c", 0.25, 0.25, 0.8581], ["N", "2c", 0.25, 0.25, 0.6432]], "relaxed_in": "r²SCAN", "starting_structure": "a guess, made by putting other elements into another crystal's structure, and relaxing or resizing it with learned potentials"}, "values": {"sites": {"La": {"Vzz_1e21_V_per_m2": -5.0, "asymmetry": 0.0, "isotope": "139La", "quadrupole_coupling_size_MHz": 24.9, "highest_NQR_line_MHz": 5.33}, "Co": {"Vzz_1e21_V_per_m2": -4.19, "asymmetry": 0.0, "Vzz_axis": "along c", "isotope": "59Co", "quadrupole_coupling_size_MHz": 42.6, "highest_NQR_line_MHz": 9.13}, "P": {"Vzz_1e21_V_per_m2": 4.06, "asymmetry": 0.0}, "N": {"Vzz_1e21_V_per_m2": 2.22, "asymmetry": 0.0, "isotope": "14N", "quadrupole_coupling_size_MHz": 1.1, "highest_NQR_line_MHz": 0.823}}}, "ground_state": {"method": "r²SCAN", "program": "dft", "energy_above_hull_meV_per_atom": 0, "magnetic_order": "ferromagnetic", "kind_of_order_is_decided_in_this_method": false}, "notes_on_the_results": {"notes": ["By Löwdin's projections, Co's d orbitals hold 8.01 electrons, and dxy + dx²−y² − (dxz + dyz)/2 − dz² is −0.14, with z along the axis of Vzz. These counts move charge from anions to cations, so they compare only between sites with like neighbours, and to about 0.03 electron. A positive imbalance makes Vzz more positive, but uneven p orbitals, which aren't counted, often outweigh it.", "At La, P and N, a coarser mesh of k-points may change the gradient by up to a quarter, or by 0.04 × 10²¹ V/m² where it is small.", "The remaining notes are on the crystal's structure and ground state.", "The magnetic order is undecided, since the lowest states are too close to rank with confidence."]}, "run_times": {"this_property": ["r²SCAN single point with electric field gradients, 2 runs (8 atoms, spin-polarised): 30 s (1,568 k-points) and 46 s (3,150 k-points) on 16 vCPUs (AMD EPYC).", "r²SCAN single point (8 atoms, 800 k-points, spin-polarised): 57 s on 4 vCPUs (AMD EPYC).", "Together these used 24 vCPU-minutes."]}}